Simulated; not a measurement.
{"fragment": "PF2", "formula": "PF2", "face": "NiSi(111)", "about": "Part of a network of reactions for the thermal atomic layer deposition of NiSi on itself. The slab was cut from the crystal at rev-vdW-DF2's lattice (a = 5.156, b = 3.364, c = 5.600 Å), and is 8.2 Å thick, with its lowest 57% of atoms held and Ni and Si outermost. In rev-vdW-DF2 it had the lowest surface energy, by only 1 to 3%, of 39 endings of 9 low-index faces that aren't polar, each in its smallest cell, at chemical potentials midway between those of the film's equilibria with its two neighbouring solids. In rev-vdW-DF2's tests of this slab with Cl, CO and an adatom, a finer k-mesh than the energies' moved an energy of adsorption by up to 0.01 eV (0.8%), a wider cell (where the site was the same) by 0.009 eV (0.7%), and more held layers by 0.03 eV (2.3%), where the percentages are of those energies' mean size.", "method": "Plane-wave PAW DFT. rev-vdW-DF2 made the structures and vibrations, from starts that learned potentials proposed, and r²SCAN+rVV10, optB88-vdW and RPBE are single points on those structures. optB88-vdW is close kin to rev-vdW-DF2, so their agreement shows little, and RPBE has no dispersion, so it binds large fragments too weakly. A star marks what is adsorbed. Each fragment is alone in its cell on a clean face, where a film that grows is crowded and rough. Energies are electronic, with no zero-point energy unless they say so. The slab is Ni42Si48, with its lowest 51 atoms held, in a cell of 1.16 nm² by 25 Å, with a dipole correction. Its k-mesh is 2×2 shifted for structures and 3×3 shifted for energies, which are extrapolated from a Gaussian smearing of 0.2 eV. Each energy had a search for lower electronic states. rev-vdW-DF2's also tested for a magnet, and the other methods have spin only where it found one. Free molecules and solids were relaxed in rev-vdW-DF2 too, in cells and meshes of their own, and each method has one cutoff for them and the slab. Atoms count as bonded within 1.22 times the sum of their covalent radii plus 0.1 Å, and hollows of different stacking aren't told apart. Wavenumbers are with the slab held still, so by the reduced mass the stretch of a bond to one of its atoms is too low, by up to about half where that atom is much the lighter.", "search": "The learned potential PET-MAD relaxed 112 starts, which were made by docking it at random sites. It then tried 64 changes to the lowest. Another learned potential relaxed 144 more starts. DFT relaxed 5 of the proposed structures.", "known_errors": ["Against 9 binding energies of H, O and small molecules on Ru, Rh and Ir, derived from measurements, the mean absolute error was 0.33 eV (29% of the mean size) in rev-vdW-DF2, 0.49 (43%) in r²SCAN+rVV10, 0.33 (29%) in optB88-vdW and 0.29 (25%) in RPBE. In rev-vdW-DF2, all of them were too strong. RPBE's error is mostly that of NH₃ and two alkanes, which it binds too weakly or not at all. In rev-vdW-DF2, 7 differences between them of over 0.2 eV (0.61 on average) were 25% off, and 100% had the right sign. So rev-vdW-DF2 missed our pass mark (0.2 eV and 25%, with differences under 50% off and 85% right in sign). Trends between faces are barely tested. No measured case had a halogen, a precursor or a large ligand, or was on Mo or a compound.", "A random 75 early fragments were searched again, about three times as hard and from another seed. In rev-vdW-DF2 that found a state over 0.1 eV lower (3% of a mean formation energy) in 6 of them, by at most 0.8 eV. The larger ones among them had had about 50 to 65 starts on PET-MAD, where later ones have 112."], "first_starts_that_became_something_else_on_PET-MAD": {"PF* + F*": 33, "2 F* + P*": 4}, "formation_energy_eV": {"reaction": "2 HF(g) + PH3(g) → PF2* + 2.5 H2(g)", "rev-vdW-DF2": -1.58, "r²SCAN+rVV10": -1.77, "optB88-vdW": -1.64, "RPBE": -0.88, "range": "0.89 eV, 61% of their mean size (0.19 eV without RPBE)", "signs": "agree"}, "in_rev-vdW-DF2": {"bonded": "P to 2 Si", "bonds_to_the_slab_Å": {"P2–Si(s)": [2.29, 2.34]}, "own_bonds_Å": {"F1–P2": 1.6, "P2–F3": 1.6}, "bader_charge_e": -0.64, "bader_charges_e": {"F1": -0.8, "P2": 0.95, "F3": -0.79}, "work_function_eV": {"clean": 4.92, "with_it": 4.97}, "largest_move_of_a_slab_atom_Å": 0.13, "wavenumbers_cm-1": "58 99 121 144 168 374 384 772 778", "poses_and_their_eV_above_it_on_the_structures_mesh": [["P to 2 Si", 0.0], ["P to 1 Ni and 1 Si", 0.12], ["P to 1 Ni and 2 Si", 0.15], ["P to 1 Ni and 1 Si", 0.18], ["P to 2 Si", 0.31]], "structure_Å": "F1 0.00 0.00 2.25; P2 0.31 -1.35 1.45; F3 0.46 -2.28 2.74; Si(s) -1.19 -2.11 -0.17; Si(s) 2.04 -1.24 -0.05"}, "run_times": ["a search for a fragment's poses with the learned potential PET-MAD (93 atoms): 794 s on 16 vCPUs (AMD EPYC).", "relaxations with a learned potential, and not DFT (93 atoms): 7 s on one shared H100.", "rev-vdW-DF2 relaxation of a slab, 6 runs (90 to 93 atoms): 40 to 99 s each on 16 vCPUs (AMD EPYC).", "rev-vdW-DF2 single point on a slab, with a search for lower electronic states, 3 runs (90 to 93 atoms): 27 to 379 s each on 16 vCPUs (AMD EPYC).", "r²SCAN+rVV10 single point on a slab, with a search for lower electronic states, 2 runs (90 to 93 atoms): 126 to 185 s each on 16 vCPUs (AMD EPYC).", "optB88-vdW single point on a slab, with a search for lower electronic states, 2 runs (90 to 93 atoms): 44 to 63 s each on 16 vCPUs (AMD EPYC).", "RPBE single point on a slab, with a search for lower electronic states, 2 runs (90 to 93 atoms): 29 to 73 s each on 16 vCPUs (AMD EPYC).", "rev-vdW-DF2 force constants of an adsorbate by finite differences in the DFT code (93 atoms): 421 s on 16 vCPUs (AMD EPYC)."]}